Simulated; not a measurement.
{"formula": "RbNiScF6", "space_group": "Imma", "property": "Bader charges", "method": {"name": "r²SCAN+U (U = 2.4 eV on Ni), with Bader's analysis of the density", "program": "our DFT code", "known_error": "In our tests on over 100 crystals, our DFT code's and VASP's mean charges of an element differed by 0.01 e in the median, and by about 0.3 e at most, in perchlorates, where our DFT code's match a calculation with all the electrons."}, "notes": ["A Bader charge is not an oxidation state: in a salt it's usually smaller, and in an alloy it also counts how the atoms share the space.", "Our own script averages the atoms' charges, and gives any maximum of the density on a bond between two like atoms of a non-metal or metalloid to those atoms.", "The remaining notes are on the crystal's structure and ground state.", "In our tests on five chlorides and bromides, the gap in r²SCAN with a U was up to 1.5 eV too narrow. We have tested no fluoride, whose gap may be several eV too narrow.", "r²SCAN+U can choose the wrong magnetic order, or give one to a crystal that really has none."], "structure": {"cell": {"a": 7.31, "b": 7.589, "c": 10.552}, "sites": [["Rb", "4e", 0, 0.25, 0.5833], ["Ni", "4c", 0.25, 0.25, 0.25], ["Sc", "4a", 0, 0, 0], ["F", "4e", 0, 0.25, 0.317], ["F", "4e", 0, 0.25, 0.9293], ["F", "16j", 0.2004, 0.0593, 0.1212]], "relaxed_in": "r²SCAN+U (U = 2.4 eV on Ni)", "starting_structure": "a calculated one from the Alexandria database"}, "values": {"mean_charges_e": {"Rb": 0.94, "Ni": 1.51, "Sc": 2.25, "F": -0.78}, "mean_basin_volumes_Å3": {"Rb": 30.5, "Ni": 8.7, "Sc": 8.0, "F": 15.7}}, "ground_state": {"method": "r²SCAN+U", "program": "our DFT code", "energy_above_hull_meV_per_atom": 30, "magnetic_order": "antiferromagnetic"}, "notes_on_the_results": {"notes": ["The basins leave out 3% of the cell, where the density is under 0.001 electrons per bohr³."]}, "run_times": {"this_property": ["Our DFT code, r²SCAN+U single point with Bader charges (18 atoms, 5×5×5 k-mesh, spin-polarised): 54 s on 16 vCPUs (Intel Xeon)."]}}